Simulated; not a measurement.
{"formula": "BiMgIrO6", "space_group": "P-31c", "property": "Bader charges", "method": {"name": "r²SCAN, with Bader's analysis of the density", "program": "our DFT code", "known_error": "In our tests on over 100 crystals, our DFT code's and VASP's mean charges of an element differed by 0.01 e in the median, and by about 0.3 e at most, in perchlorates, where our DFT code's match a calculation with all the electrons."}, "notes": ["A Bader charge is not an oxidation state: in a salt it's usually smaller, and in an alloy it also counts how the atoms share the space.", "Our own script averages the atoms' charges, and gives any maximum of the density on a bond between two like atoms of a non-metal or metalloid to those atoms.", "The values leave out spin–orbit coupling.", "The remaining notes are on the crystal's structure and ground state.", "The ground state's two gaps alone don't show whether spin–orbit coupling has inverted the bands.", "With spin–orbit coupling a gap in r²SCAN is usually too narrow, unless the bands are inverted, so it needn't be nearer the real one than the gap without.", "The magnetic orders were compared without spin–orbit coupling, which is strong on Ir, and can change which is lowest.", "r²SCAN can choose the wrong magnetic order, or give one to a crystal that really has none."], "caution": "The crystal's structure or ground state is in some doubt; see the notes after the results.", "values": {"mean_charges_e": {"Bi": 2.38, "Mg": 1.78, "Ir": 2.19, "O": -1.06}, "mean_basin_volumes_Å3": {"Bi": 14.2, "Mg": 5.1, "Ir": 10.7, "O": 13.0}}, "structure": {"cell": {"a": 5.364, "c": 8.656}, "sites": [["Bi", "2c", "1/3", "2/3", 0.25], ["Mg", "2b", 0, 0, 0], ["Ir", "2d", "2/3", "1/3", 0.25], ["O", "12i", 0.0348, 0.3609, 0.6282]], "relaxed_in": "r²SCAN", "starting_structure": "a calculated one from the Alexandria database"}, "ground_state": {"method": "r²SCAN", "program": "our DFT code", "energy_above_hull_meV_per_atom": 67, "magnetic_order": "antiferromagnetic"}, "notes_on_the_results": {"notes": ["The remaining notes are on the crystal's structure and ground state.", "Without a U, the gap in r²SCAN of a compound with moments on an open d shell can be several times too narrow."]}, "run_times": {"this_property": ["Our DFT code, r²SCAN single point with Bader charges (18 atoms, 245 k-points, spin-polarised): 30 s on 16 vCPUs (AMD EPYC)."]}}